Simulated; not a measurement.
{"formula": "SrAg2V4O12", "space_group": "P4/nbm", "property": "phonon spectrum", "method": {"name": "harmonic phonons by finite displacements in r²SCAN", "program": "The DFT code for the forces and phonopy 4.13 for the interpolation, with our own scripts for the force constants and sums", "known_error": "In our tests of r²SCAN on insulators without moments, the highest optical frequency at Γ, without any longitudinal shift, was typically 1.3% from the measured one (91 crystals) and the entropy at 298 K 1.2% (62), with nine in ten within about 6 and 4%, but one soft polar mode was 30% too low."}, "notes": ["The force constants are from frozen waves at 6 distinct wavevectors, on a superlattice that is at least 9 Å across.", "The LO–TO splitting is from Born charges and ε∞ found by perturbation theory with r²SCAN.", "The optical frequencies at Γ are without the shift of the longitudinal modes.", "On a superlattice under 10 Å across the displacements may be off by 5% or more, since it has few of the long waves on which they rest.", "The sums over the modes are given whether or not the crystal survives to each temperature, and leave out anharmonicity and thermal expansion.", "An instability between the calculated wavevectors could be missed, as could a weak one to a uniform strain.", "The Debye temperature is that of a Debye spectrum with the same mean frequency, and can lie far from the usual one, which rests on the sound waves.", "The dispersion's lines are in the reciprocal axes of the conventional cell, and run from Γ up to the wave that doubles the primitive cell. A point with * is interpolated, which is least sure for the lowest branches, and can make a real mode imaginary. At ζ = 0 the longitudinal modes have their shift for that direction. On a superlattice under 10 Å across, a low mode with * can be off by half or more, as one was in our test of HfVGe. Only the lowest and the highest modes are listed, and … stands for the rest.", "The remaining notes are on the crystal's structure and ground state.", "r²SCAN puts Cu's and Ag's filled d levels too high, so such a compound's gap is typically 0.8 to 1.5 eV too narrow, and can close."], "structure": {"origin_choice": 2, "cell": {"a": 10.543, "c": 4.976}, "sites": [["Ag", "4e", 0, 0, 0], ["Sr", "2a", 0.25, 0.25, 0], ["V", "8l", 0.5332, 0.25, 0.5], ["O", "8m", 0.1336, 0.8664, 0.3458], ["O", "16n", 0.0529, 0.1796, 0.2652]], "relaxed_in": "r²SCAN", "starting_structure": "a calculated one from the Materials Project"}, "values": {"has_imaginary_modes": false, "highest_frequency_cm-1": 973, "optical_frequencies_at_gamma_cm-1": [37, 53, 56, 56, 63, 64, 73, 73, 75, 75, 84, 88, 92, 96, 96, 96, 99, 110, 110, 112, 118, 118, 124, 129, 129, 130, 136, 146, 146, 146, 156, 156, 171, 180, 181, 188, 189, 189, 193, 205, 205, 208, 208, 221, 234, 234, 238, 238, 249, 249, 249, 251, 252, 256, 264, 265, 270, 270, 287, 287, 287, 296, 329, 332, 336, 336, 340, 349, 357, 357, 360, 362, 363, 363, 367, 367, 369, 375, 380, 526, 531, 563, 563, 564, 564, 603, 616, 651, 652, 763, 763, 772, 772, 776, 858, 871, 889, 892, 892, 894, 896, 907, 907, 910, 921, 921, 927, 927, 927, 941, 944], "highest_longitudinal_frequency_at_gamma_cm-1": 965, "frequencies_at_zone_boundary_cm-1": {"X": [34, 34, 37, 37, 56, 56, 60, 60, 70, 70, 73, 73, 83, 83, 85, 85, 97, 97, 99, 99, 101, 101, 104, 104, 126, 126, 129, 129, 135, 135, 145, 145, 152, 152, 161, 161, 191, 191, 191, 191, 195, 195, 199, 199, 216, 216, 224, 224, 230, 230, 243, 243, 243, 243, 257, 257, 260, 260, 267, 267, 276, 276, 294, 294, 316, 316, 341, 341, 343, 343, 345, 345, 358, 358, 363, 363, 365, 365, 369, 369, 378, 378, 528, 528, 562, 562, 566, 566, 610, 610, 652, 652, 768, 768, 774, 774, 851, 851, 881, 881, 891, 891, 900, 900, 910, 910, 921, 921, 923, 923, 936, 936, 944, 944], "M": [39, 39, 48, 48, 53, 53, 54, 54, 70, 70, 75, 75, 84, 84, 89, 89, 97, 97, 101, 101, 103, 103, 105, 105, 116, 116, 134, 134, 134, 134, 142, 142, 144, 144, 168, 168, 187, 187, 192, 192, 192, 192, 197, 197, 203, 203, 234, 234, 240, 240, 246, 246, 253, 253, 255, 255, 264, 264, 265, 265, 271, 271, 289, 289, 318, 318, 330, 330, 343, 343, 356, 356, 357, 357, 357, 357, 363, 363, 372, 372, 380, 380, 528, 528, 558, 558, 567, 567, 617, 617, 652, 652, 738, 738, 801, 801, 840, 840, 884, 884, 887, 887, 902, 902, 914, 914, 915, 915, 924, 924, 936, 936, 945, 945], "Z": [44, 56, 56, 56, 56, 59, 64, 68, 78, 78, 87, 89, 89, 89, 89, 91, 93, 96, 101, 104, 111, 111, 113, 118, 118, 118, 126, 133, 139, 142, 142, 143, 147, 153, 161, 161, 178, 190, 191, 191, 193, 193, 193, 201, 216, 216, 225, 228, 230, 230, 235, 235, 240, 249, 249, 250, 253, 258, 262, 266, 270, 270, 274, 274, 318, 331, 334, 334, 342, 347, 350, 352, 359, 359, 361, 361, 372, 375, 375, 378, 378, 381, 521, 528, 561, 561, 563, 563, 610, 620, 651, 652, 750, 750, 751, 751, 774, 811, 880, 892, 903, 904, 904, 904, 906, 906, 920, 920, 925, 925, 932, 939, 949, 973], "A": [48, 48, 56, 56, 59, 59, 61, 61, 72, 72, 79, 79, 85, 85, 88, 88, 95, 95, 110, 110, 123, 123, 125, 125, 128, 128, 130, 130, 140, 140, 149, 149, 155, 155, 157, 157, 167, 167, 180, 180, 184, 184, 211, 211, 213, 213, 217, 217, 229, 229, 233, 233, 249, 249, 258, 258, 259, 259, 264, 264, 273, 273, 274, 274, 314, 314, 339, 339, 345, 345, 355, 355, 361, 361, 367, 367, 369, 369, 370, 370, 381, 381, 523, 523, 558, 558, 565, 565, 618, 618, 651, 651, 737, 737, 768, 768, 790, 790, 889, 889, 894, 894, 909, 909, 911, 911, 920, 920, 920, 920, 938, 938, 961, 961], "R": [49, 49, 58, 58, 58, 58, 67, 67, 67, 67, 85, 85, 93, 93, 95, 95, 97, 97, 103, 103, 108, 108, 117, 117, 121, 121, 134, 134, 135, 135, 150, 150, 154, 154, 158, 158, 172, 172, 189, 189, 192, 192, 204, 204, 222, 222, 224, 224, 231, 231, 231, 231, 241, 241, 243, 243, 257, 257, 260, 260, 273, 273, 280, 280, 324, 324, 337, 337, 350, 350, 352, 352, 355, 355, 368, 368, 368, 368, 374, 374, 378, 378, 524, 524, 561, 561, 562, 562, 615, 615, 651, 651, 750, 750, 751, 751, 795, 795, 889, 889, 894, 894, 906, 906, 911, 911, 918, 918, 923, 923, 936, 936, 962, 962]}, "dispersion_cm-1": {"(ζ, 0, 0)": {"ζ = 0": [0, 0, 0, 37, 53, 56, 56, 63, 64, 73, 73, 75, 77, 84, 88, 92, 96, 96, "…", 927, 927, 927, 941, 944, 944], "ζ = 1/4*": [18, 19, 36, 41, 51, 57, 58, 58, 60, 70, 74, 79, 82, 83, 85, "…", 926, 930, 941, 942, 945], "ζ = 1/2": [34, 34, 37, 37, 56, 56, 60, 60, 69, 69, 73, 73, 83, 83, 85, 85, 97, 97, 99, 99, 101, 101, 104, 104, 126, 126, 129, 129, 135, 135, "…", 910, 910, 921, 921, 923, 923, 936, 936, 944, 944]}, "(ζ, ζ, 0)": {"ζ = 0": [0, 0, 0, 37, 53, 56, 56, 63, 64, 73, 73, 75, 77, 84, 88, 92, 96, 96, "…", 927, 927, 927, 941, 944, 944], "ζ = 1/4*": [24, 26, 43, 50, 52, 54, 57, 58, 63, 69, 75, 76, 83, 84, 85, "…", 926, 932, 940, 943, 945], "ζ = 1/2": [39, 39, 48, 48, 53, 53, 54, 54, 70, 70, 75, 75, 84, 84, 89, 89, 97, 97, 101, 101, 103, 103, 105, 105, 116, 116, 134, 134, 134, 134, 142, 142, "…", 914, 914, 915, 915, 924, 924, 937, 937, 945, 945]}, "(0, 0, ζ)": {"ζ = 0": [0, 0, 0, 37, 54, 56, 56, 63, 64, 73, 73, 75, 75, 84, 88, 92, 96, 96, 96, 99, 110, 110, "…", 927, 927, 927, 941, 944, 965], "ζ = 1/4*": [38, 38, 52, 54, 59, 59, 63, 68, 68, 69, 71, 75, 81, 82, 82, 87, 88, 88, 106, 107, "…", 929, 929, 937, 938, 941, 970], "ζ = 1/2": [44, 56, 56, 56, 56, 59, 64, 68, 78, 78, 87, 89, 89, 89, 89, 91, 93, 96, 101, 104, "…", 925, 925, 932, 939, 949, 973]}}, "density_of_states": {"bin_width_cm-1": 50, "percent_of_modes": [2, 14, 12, 9, 10, 9, 6, 10, 0, 0, 2, 4, 2, 2, 1, 3, 1, 4, 9, 1]}, "mean_frequency_cm-1": 365, "mean_frequency_by_element_cm-1": {"Ag": 82, "Sr": 136, "V": 397, "O": 421}, "debye_temperature_of_the_mean_frequency_K": 701, "widest_gap_cm-1": 140, "branch_groups": [{"branches": 82, "range_cm-1": [0, 381], "kinetic_energy_percent": {"O": 60, "V": 18, "Ag": 15}}, {"branches": 2, "range_cm-1": [521, 531], "kinetic_energy_percent": {"O": 73, "V": 27}}, {"branches": 4, "range_cm-1": [558, 567], "kinetic_energy_percent": {"O": 59, "V": 41}}, {"branches": 2, "range_cm-1": [603, 623], "kinetic_energy_percent": {"V": 54, "O": 46}}, {"branches": 2, "range_cm-1": [651, 652], "kinetic_energy_percent": {"O": 80, "V": 20}}, {"branches": 6, "range_cm-1": [737, 858], "kinetic_energy_percent": {"O": 76, "V": 24}}, {"branches": 16, "range_cm-1": [871, 973], "kinetic_energy_percent": {"O": 76, "V": 24}}], "zero_point_energy_meV_per_atom": 67.9, "vibrational_free_energy_meV_per_atom": {"50 K": 68, "100 K": 65, "200 K": 52, "298 K": 32, "600 K": -66, "1000 K": -250}, "vibrational_entropy_J_per_K_mol_atoms": {"50 K": 2.6, "100 K": 7.5, "200 K": 16.4, "298 K": 23.3, "600 K": 38.0, "1000 K": 50.0}, "isochoric_heat_capacity_J_per_K_mol_atoms": {"50 K": 4.7, "100 K": 9.9, "200 K": 15.7, "298 K": 18.8, "600 K": 22.7, "1000 K": 24.1}, "isochoric_specific_heat_at_298_K_J_per_g_K": 0.511, "mean_on_site_force_constant_N_per_m": {"Ag": 54, "Sr": 112, "V": 748, "O": 242}, "rms_displacement_along_one_axis_at_298_K_Å": {"Ag": 0.127, "Sr": 0.094, "V": 0.092, "O": 0.118}, "rms_displacement_along_one_axis_at_0_K_Å": {"Ag": 0.047, "Sr": 0.041, "V": 0.042, "O": 0.065}, "rms_displacement_by_axis_at_298_K_Å": {"Ag": {"c": 0.119, "perpendicular to c": 0.13}, "Sr": {"c": 0.099, "perpendicular to c": 0.091}, "V": {"c": 0.094, "perpendicular to c": 0.091}, "O": {"c": 0.118, "perpendicular to c": 0.118}}}, "ground_state": {"method": "r²SCAN", "program": "dft", "energy_above_hull_meV_per_atom": 0, "magnetic_order": "none"}, "notes_on_the_results": {"notes": ["The zone's boundary is listed only where a wave doubles the cell. The softest mode there has 34% of its kinetic energy on Ag, 30% on O, 25% on V and 11% on Sr."]}, "run_times": {"this_property": ["r²SCAN single point, 76 runs: from 19 s (38 atoms, 64 k-points) to 5.1 min (76 atoms, 32 k-points) on 16 vCPUs (AMD EPYC), summing to 3.1 h.", "r²SCAN DFPT permittivity and Born charges with their ground state (38 atoms, 32 k-points, further k-points of its own for the field's response): 46 s on 16 vCPUs (AMD EPYC).", "phonopy, phonon spectrum and thermal properties from given force constants (38 atoms): 10 s on 4 vCPUs (Intel Xeon).", "phonopy, phonon density of states from given force constants (38 atoms): 2 s on 4 vCPUs (Intel Xeon).", "phonopy, phonon dispersion from given force constants (38 atoms): 3 s on 4 vCPUs (Intel Xeon).", "Together these used 49 vCPU-hours."]}}